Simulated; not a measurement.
{"formula": "Cd2BeO3", "space_group": "Cmc2_1", "property": "point defect", "of": {"defect": "F on O's site", "site": ["O", "8b", 0.1367, 0.1936, 0.5453]}, "method": {"name": "r²SCAN supercell at one k-point, searched from several starting structures in PBEsol, corrected for its size, and set against HSE06's band edges", "program": "VASP 6.6.1, with our DFT code for the band edges and the permittivity, and pydefect 0.10.1 for the correction"}, "notes": ["Charges from +1 to −1 were calculated, in a supercell of 72 atoms whose images lie 9.9 Å apart. There, at one mean-value k-point, away from Γ, VASP relaxed eleven defect structures with PBEsol, and then, with r²SCAN, the best at each charge that the defect held. A relaxation stops, often at its first step in the second functional, once it is predicted to gain under 4 meV more in the first or 8 meV in the second, and that gain is counted. One that runs out of steps may have up to 50 meV left. The size correction (after Kumagai and Oba) uses a static permittivity of 9.6 to 14.1 by axis. Of two sites it is on the one that is lowest at a charge of +1, by 0.13 eV in PBEsol. Its other charges were started only there, and on another site its levels may differ.", "Only the nearest neighbours are listed, so longer bonds may be left out.", "The remaining notes are on the crystal's structure and ground state.", "The gap of an oxide of Zn, Cd, In or tetravalent Sn in r²SCAN is often half the real one."], "caution": "Some of these results are doubtful; see the notes after them.", "values": {"host_band_gap_eV": 2.15, "stable_charges": [1, 0], "further_charges_may_be_stable": true, "transition_levels": [{"charges": "+1/0", "above_valence_band_eV": 2.12, "below_conduction_band_eV": 0.03, "kind": "shallow donor"}], "formation_energy_with_fermi_level_at_valence_band_top_eV": {"+1": -2.02, "0": 0.09}, "formation_energy_with_fermi_level_in_mid_gap_eV": -0.95, "growth_for_these_energies": {"favours_the_defect": "most", "chemical_potentials_from_elements_at_0_K_eV": {"F": -3.75, "O": -2.51}, "in_equilibrium_with": ["the phases into which the crystal would decompose, in its place", "elemental Cd", "solid CdO from the Materials Project", "solid Cd₄OF₆ from the Materials Project"]}}, "structure": {"cell": {"a": 10.066, "b": 5.78, "c": 4.972}, "sites": [["Cd", "8b", 0.1554, 0.186, 0], ["Be", "4a", 0, 0.3484, 0.4795], ["O", "4a", 0, 0.4127, 0.1562], ["O", "8b", 0.1367, 0.1936, 0.5453]], "relaxed_in": "r²SCAN", "starting_structure": "a calculated one from the Alexandria database"}, "ground_state": {"method": "r²SCAN", "program": "our DFT code", "energy_above_hull_meV_per_atom": 82, "magnetic_order": "none"}, "notes_on_the_results": {"notes": ["Aligned by the mean electrostatic potential, HSE06's valence-band top lies 0.73 eV below r²SCAN's, and its conduction-band bottom 0.23 eV above r²SCAN's, whose gap is 1.19 eV with the supercell's settings. Unless it is said below, a deep level stays put while those edges move, so its depth changes by that edge's shift.", "The level (+1/0) is shallow: no deeper state of its electron was found by a search that began in PBEsol, and a hydrogen-like model with a calculated band mass of 0.26 free-electron masses binds it by roughly 0.03 eV.", "At a charge of +1, it has 1 Be at 1.75 Å and 3 Cd at 2.39 to 2.42 Å, where O had 1 Be at 1.67 Å and 3 Cd at 2.21 to 2.27 Å.", "These energies put the crystal 82 meV per atom above its competing phases of other formulas, so it is taken as level with them, which narrows the chemical potentials' range or fixes them.", "At a charge of −1 the extra electrons spread widely from each of the search's usual starting structures that settled in PBEsol, whose conduction band lies too low. So three distorted starting structures were relaxed again at a k-point where that band lies 1.07 eV higher. The lowest structure that kept those electrons localised was relaxed in r²SCAN at the usual k-point, but gave no such state there. A DX centre isn't ruled out.", "F₂ and O₂ are taken as no richer than at 1000 K and 1 bar, and all else is at 0 K. With the Fermi level less than 2.02 eV above the valence-band top its energy is below zero, so it would form until it had pushed the Fermi level back. No growth is in equilibrium with so unstable a crystal. Its own atoms' chemical potentials are on average 0.08 eV higher than those that are used, and one element's may be many times that, which would shift the formation energies, but not the levels."], "on_the_method": {"known_error": "Twenty donors' levels were 0.15 eV from measured ones on average, but the seven deeper than 0.1 eV were 0.4 off and the worst 1.4; formation energies were 0.5 eV off for Schottky and Frenkel pairs, nearly all in halides, and a like calculation of neutral oxygen vacancies was 0.8 eV off."}}, "run_times": {"this_property": ["Our DFT code, r²SCAN single point (12 atoms, 72 k-points): 12 s on 4 vCPUs (Intel Xeon Platinum 8259CL).", "Our DFT code, HSE06 single point with band energies (12 atoms, 150 k-points, bands at 3 k-points): 47 s on 16 vCPUs (AMD EPYC).", "Our DFT code, r²SCAN single point with band energies (12 atoms, 150 k-points, bands at 4 k-points): 7 s on 4 vCPUs (AMD EPYC 9R45).", "Our DFT code, r²SCAN DFPT Γ-point phonons, permittivity and Born charges with their ground state (12 atoms, 160 k-points, further k-points of its own for the field's response): 1.7 min on 16 vCPUs (AMD EPYC).", "pydefect, finite-size charge corrections, 11 runs: 2 to 5 s each on 4 vCPUs, summing to 35 s.", "Its runs, timed or not, include those on the perfect crystal, and any on an element, but not those behind its hull of competing phases."]}}